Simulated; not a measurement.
{"material": "amorphous Si₅₄Al₂₆B₂₀ oxynitride with 35% N", "family": "silicate glasses and oxynitrides", "design": {"base": "Si", "second": "B", "second_percent": 20, "third": "Al", "third_percent": 26, "fourth": null, "fourth_percent": 0, "nitrogen": 35}, "nominal_atomic_percent": {"Al": 10.37, "B": 7.98, "N": 21.04, "O": 39.07, "Si": 21.54}, "method": "One cell of this glass, which learned potentials quenched from the melt and DFT then relaxed. One cell's values scatter about the glass's. Springs kept the hot anions from pairing. So fast a quench leaves more disorder than a real glass has, and the composition may really crystallise or unmix. VASP then calculated the cells in r²SCAN+rVV10 at one k-point, without spin. A cell counts as relaxed if no force is over 0.15 eV/Å. A learned potential proposes how the ions follow a strain or a field, and directions in which it slides are pinned. That can leave one cell's modulus a fifth too high. The moduli are Voigt's averages, an upper bound. Neighbours are counted within 1.32 times the cation's usual distance to its three nearest anions, and their means are over the cations. The mean bond length averages each kind of bond's median. The formation energy is from the elements' crystals and molecules, whose runs had their own cutoff and k-meshes, with no correction. The electrons' responses are plain r²SCAN's. The spectrum is of independent electrons on a finer mesh, with the empty bands raised by HSE06's shift. Tauc's line is fitted where α is 30,000 to 200,000 per cm, and no gap is given where it ends well below the cells' lowest transitions. The index is at 633 nm, from ε∞ in a finite field, with that spectrum's dispersion.", "check_against_measurements": {"summary": "Against measurements on dense films and bulk glasses of oxides and oxynitrides, this method's mean error, and its root-mean-square error in a change, were: density 1% low and 5% (45 cases); Young's modulus 18% low and 21% (29 cases); index 1% high and 3% (34 cases); dielectric constant κ 3% low and 37% (76 cases); Tauc gap 13% low and 23% (31 cases, and 1 with no value). Over amorphous materials of all sorts, they were 1% high and 2% for 50 bond lengths, and 1% high and 13% for 53 coordination numbers. No formation energy or thermal conductivity was compared.", "properties": {"density": {"bar": "met", "least_change_taken_as_resolved": "12%"}, "Young's modulus": {"bar": "missed, with an error in a change of 21% (23% among films), against a bar of 11% and 64% for predicting no change", "least_change_taken_as_resolved": "26%"}, "refractive index": {"bar": "missed, with an error in a change of 4.1% among films, against a bar of 3.5% and 19% for predicting no change", "least_change_taken_as_resolved": "7%"}, "dielectric constant κ": {"bar": "missed, with an error in a change of 37% (45% among films), against a bar of 15% and 90% for predicting no change", "least_change_taken_as_resolved": "45%"}, "Tauc gap": {"bar": "missed, with an error in a change of 23%, against a bar of 9% and 39% for predicting no change", "least_change_taken_as_resolved": "26%"}, "mean bond length": {"bar": "missed, with an error in a change of 2.7% among films, against a bar of 2% and 22% for predicting no change", "least_change_taken_as_resolved": "4%"}, "mean coordination number": {"bar": "missed, with an error in a change of 13% (15% among films), against a bar of 10% and 69% for predicting no change", "least_change_taken_as_resolved": "17%"}}}, "caution": "Some of these results are doubtful; see the notes after them.", "atoms_in_the_cell": {"Al": 10, "B": 8, "N": 20, "O": 39, "Si": 21}, "density_g_per_cm3": 2.853, "youngs_modulus_gpa": 142.492, "mean_coordination": 3.974, "mean_bond_length_angstrom": 1.696, "formation_energy_ev_per_atom": -2.228, "static_dielectric_constant": 7.153, "refractive_index": 1.756, "tauc_gap_ev": 5.362, "bulk_modulus_gpa": 91.218, "shear_modulus_gpa": 57.473, "electronic_dielectric_constant": 3.026, "hse06_gap_between_levels_at_gamma_ev": 4.951, "failures": [], "structure_from_the_learned_potential": {"cubic_cell_side_angstrom": 10.282, "positions_angstrom": {"Al": [[1.006, 9.236, 0.984], [5.26, 5.172, 7.024], [0.6, 2.673, 0.993], [3.431, 3.416, 7.899], [6.353, 8.126, 0.546], [4.903, 5.13, 10.269], [2.879, 3.722, 2.542], [8.663, 10.259, 2.668], [4.766, 1.121, 7.983], [9.061, 7.541, 2.706]], "B": [[3.777, 7.062, 9.524], [7.057, 2.848, 7.802], [6.066, 7.487, 8.586], [4.956, 7.53, 6.268], [7.459, 5.894, 0.949], [5.133, 1.069, 4.3], [3.32, 9.064, 8.033], [8.448, 8.403, 4.818]], "N": [[2.977, 7.784, 8.638], [2.453, 3.037, 4.173], [2.693, 9.328, 6.732], [7.052, 8.4, 9.109], [2.328, 8.247, 4.095], [2.136, 5.478, 2.41], [5.727, 6.941, 7.3], [3.358, 1.783, 6.693], [6.291, 5.168, 1.278], [9.257, 7.299, 4.613], [0.238, 3.359, 2.859], [7.61, 1.387, 2.09], [7.99, 3.424, 4.177], [0.778, 6.312, 9.46], [5.217, 7.041, 9.741], [0.959, 7.237, 6.724], [5.118, 2.519, 4.473], [4.424, 7.084, 2.438], [0.739, 9.056, 9.376], [1.505, 0.631, 4.816]], "O": [[9.689, 1.275, 3.376], [5.813, 2.433, 7.519], [9.014, 3.183, 0.963], [9.719, 3.86, 8.831], [8.85, 0.237, 8.515], [4.117, 9.928, 8.658], [1.837, 7.61, 1.392], [3.237, 6.005, 0.021], [8.288, 5.502, 10.25], [0.001, 2.791, 5.501], [9.723, 9.036, 1.852], [3.914, 4.213, 6.276], [6.612, 0.765, 9.729], [1.87, 4.112, 7.992], [1.228, 4.282, 0.31], [5.529, 4.955, 3.84], [9.901, 6.032, 2.229], [7.991, 8.925, 3.598], [7.993, 9.009, 5.956], [4.905, 1.407, 1.269], [5.329, 8.618, 5.544], [4.118, 3.86, 1.139], [6.318, 0.491, 4.711], [3.743, 2.2, 9.28], [3.724, 6.944, 5.963], [4.045, 0.322, 3.909], [7.592, 7.149, 1.562], [6.367, 0.022, 7.349], [2.028, 10.079, 2.166], [8.116, 2.721, 6.933], [4.684, 4.572, 8.614], [6.295, 9.514, 1.513], [0.926, 0.919, 7.618], [0.38, 1.179, 0.021], [2.368, 2.314, 1.429], [7.222, 3.368, 9.093], [6.527, 4.501, 6.036], [9.245, 5.093, 6.312], [0.829, 5.493, 4.648]], "Si": [[0.857, 2.218, 4.229], [0.812, 4.672, 8.991], [10.142, 6.319, 5.681], [3.657, 2.877, 5.337], [0.566, 5.069, 3.118], [6.346, 3.731, 4.628], [2.366, 7.888, 5.819], [8.498, 3.933, 9.872], [8.888, 3.567, 5.774], [6.519, 9.663, 5.844], [8.71, 2.593, 2.769], [2.492, 10.001, 3.706], [2.052, 0.632, 6.464], [3.79, 2.315, 0.6], [7.348, 9.99, 8.694], [5.438, 5.851, 2.558], [6.395, 0.776, 1.096], [0.156, 0.302, 8.914], [1.67, 5.998, 0.684], [1.218, 7.644, 8.483], [2.794, 7.18, 2.787]]}}, "structure_relaxed_by_dft": {"cubic_cell_side_angstrom": 10.25, "positions_angstrom": {"Al": [[0.982, 9.188, 0.979], [5.219, 5.172, 7.005], [0.588, 2.657, 0.998], [3.421, 3.398, 7.858], [6.335, 8.097, 0.547], [4.877, 5.097, 10.245], [2.874, 3.694, 2.531], [8.617, 10.232, 2.655], [4.74, 1.109, 7.945], [9.0, 7.515, 2.71]], "B": [[3.774, 7.04, 9.505], [7.013, 2.848, 7.766], [6.072, 7.469, 8.557], [4.972, 7.518, 6.244], [7.431, 5.847, 0.958], [5.13, 1.103, 4.257], [3.317, 9.023, 8.01], [8.43, 8.379, 4.83]], "N": [[2.966, 7.75, 8.618], [2.426, 3.009, 4.148], [2.697, 9.289, 6.706], [7.059, 8.38, 9.091], [2.323, 8.212, 4.08], [2.13, 5.449, 2.4], [5.744, 6.925, 7.268], [3.354, 1.77, 6.649], [6.264, 5.121, 1.273], [9.207, 7.254, 4.619], [0.222, 3.359, 2.845], [7.565, 1.405, 2.107], [7.978, 3.429, 4.175], [0.775, 6.276, 9.426], [5.213, 7.017, 9.716], [0.965, 7.2, 6.706], [5.102, 2.56, 4.404], [4.418, 7.079, 2.414], [0.721, 9.028, 9.348], [1.496, 0.612, 4.788]], "O": [[9.673, 1.269, 3.337], [5.769, 2.425, 7.493], [8.964, 3.178, 0.963], [9.679, 3.824, 8.796], [8.819, 0.265, 8.475], [4.114, 9.891, 8.64], [1.812, 7.572, 1.379], [3.23, 5.975, 0.036], [8.268, 5.496, 10.213], [0.001, 2.751, 5.494], [9.664, 9.001, 1.833], [3.899, 4.204, 6.236], [6.598, 0.775, 9.707], [1.859, 4.095, 7.945], [1.218, 4.248, 0.302], [5.611, 5.05, 3.877], [9.849, 6.016, 2.231], [7.972, 8.906, 3.608], [7.989, 9.009, 5.962], [4.867, 1.373, 1.262], [5.329, 8.614, 5.52], [4.095, 3.825, 1.134], [6.31, 0.538, 4.708], [3.708, 2.181, 9.24], [3.74, 6.912, 5.939], [4.042, 0.344, 3.875], [7.533, 7.109, 1.595], [6.335, 0.03, 7.334], [2.036, 10.024, 2.135], [8.086, 2.678, 6.92], [4.647, 4.56, 8.585], [6.297, 9.481, 1.522], [0.937, 0.916, 7.59], [0.367, 1.193, 0.011], [2.343, 2.283, 1.431], [7.172, 3.391, 9.053], [6.513, 4.472, 6.068], [9.226, 5.056, 6.325], [0.832, 5.475, 4.639]], "Si": [[0.837, 2.189, 4.203], [0.8, 4.643, 8.949], [10.109, 6.284, 5.683], [3.64, 2.873, 5.296], [0.559, 5.055, 3.109], [6.343, 3.755, 4.625], [2.369, 7.848, 5.799], [8.459, 3.924, 9.836], [8.862, 3.534, 5.771], [6.514, 9.662, 5.822], [8.681, 2.607, 2.751], [2.498, 9.966, 3.68], [2.049, 0.618, 6.429], [3.756, 2.284, 0.592], [7.328, 9.966, 8.67], [5.473, 5.883, 2.558], [6.372, 0.78, 1.104], [0.153, 0.308, 8.88], [1.663, 5.962, 0.677], [1.209, 7.618, 8.46], [2.79, 7.156, 2.764]]}}, "notes_on_the_results": {"known_limit": "Over the 6 cells of amorphous Si₅₄Al₂₆B₂₀ oxynitride with 35% N, 6 of the 48 B atoms have only two neighbours. The learned potential's fast quench often leaves such atoms, so boron's coordination here, and the properties that depend on it, needn't be a real glass's."}, "run_times": ["melt and quench on the learned potential PET-MAD-S 1.6 (with VASP's single points, to correct its pressure), 6 runs (98 to 103 atoms): 5,494 to 7,558 s each on 4 vCPUs (AMD EPYC).", "r²SCAN+rVV10 relaxation in VASP, 6 runs (98 to 103 atoms): 246 to 558 s each on 16 vCPUs (AMD EPYC, Intel Xeon).", "r²SCAN response to a field in VASP, 4 runs (98 to 103 atoms): 409 to 1,310 s each on 16 vCPUs (AMD EPYC, Intel Xeon).", "r²SCAN+rVV10 force constants in VASP, 4 runs (98 to 103 atoms): 427 to 755 s each on 16 vCPUs (AMD EPYC, Intel Xeon).", "r²SCAN+rVV10 elastic constants in VASP, 6 runs (98 to 103 atoms): 634 to 957 s each on 16 vCPUs (AMD EPYC).", "HSE06 levels in VASP, 4 runs (98 to 103 atoms): 94 to 135 s each on 16 vCPUs (AMD EPYC, Intel Xeon).", "r²SCAN optical spectrum in VASP, 4 runs (98 to 103 atoms): 337 to 621 s each on 16 vCPUs (AMD EPYC)."]}